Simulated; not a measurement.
{"formula": "K3TlI4", "space_group": "I4/mmm", "property": "band gap", "method": {"name": "HSE06, without phonons or spin–orbit coupling, but for the values that name the coupling", "program": "dft", "known_error": "In our tests on ten halides of Tl or Pb, HSE06 without spin–orbit coupling missed the measured gap by 0.3 eV on average, either way."}, "notes": ["The change that spin–orbit coupling makes to the gap is from HSE06 made self-consistent with it.", "In our tests on five halides of Tl or Pb, HSE06's gap with the coupling was 0.4 to 1.0 eV narrower than the measured one.", "Coordinates of k are in the reciprocal axes of the conventional cell."], "structure": {"cell": {"a": 6.99, "c": 13.997}, "sites": [["K", "2a", 0, 0, 0], ["K", "4d", 0, 0.5, 0.25], ["Tl", "2b", 0, 0, 0.5], ["I", "4c", 0, 0.5, 0], ["I", "4e", 0, 0, 0.2497]], "relaxed_in": "r²SCAN+rVV10", "starting_structure": "a calculated one from the Alexandria database"}, "values": {"band_gap_eV": 3.6, "gap_type": "direct", "valence_top_at": "zone-boundary point k = (0.5, 0.5, 0)", "conduction_bottom_at": "zone-boundary point k = (0.5, 0.5, 0)", "least_direct_gap_eV": 3.6, "band_gap_with_spin_orbit_eV": 3.03, "least_direct_gap_with_spin_orbit_eV": 3.03}, "ground_state": {"method": "r²SCAN+rVV10", "program": "dft", "energy_above_hull_meV_per_atom": 5, "band_gap_eV": 3.27, "band_gap_with_spin_orbit_eV": 2.69, "magnetic_order": "none"}, "notes_on_the_results": {"notes": ["The valence bands are as high at the zone-boundary point k = (0.5, 0.5, 0.5), to within 0.01 eV."]}, "run_times": {"this_property": ["HSE06 single point with band energies, 2 runs (8 atoms, 16 k-points): 7 s (bands at 2 k-points) and 9 s (bands at 1 k-point) on 16 vCPUs.", "HSE06+SOC single point with band energies (8 atoms, 16 k-points, bands at 1 k-point): 48 s on 16 vCPUs (Intel Xeon).", "Together these used 17 vCPU-minutes."]}}